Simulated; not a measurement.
{"formula": "Nb3P", "space_group": "I-4", "property": "optical response and colour of a metal", "method": {"name": "r²SCAN", "program": "dft", "known_error": "In our tests on 21 metals, its reflectance near 633 nm missed the measured one by 4 percentage points in the median, but by 19 to 28 in copper, TiN and AuAl₂, and in an earlier test by 38 in VN."}, "notes": ["The spectrum is that of independent particles, without local fields or spin–orbit coupling. The free electrons' damping isn't calculated, but taken as 0.1 eV. The transitions between bands are smeared by 0.1 eV, and their lifetimes, which would smooth peaks and dips, are left out.", "A reflectance is a flat surface's at normal incidence, and the colour is that of its mirror reflection in daylight. They and ε are means over polarisations. The film is free-standing and has that mean ε, and the sunlight is AM1.5G. The sphere is far smaller than the wavelength, and a value for a range is a mean over photon energy.", "The lowest plasmon is taken as the first energy at which ε₁ rises through zero with an ε₂ under 2, or under 5 if that zero is sharp. The strongest peak of energy loss can lie far higher. Over 8 eV ε₁ often grazes zero, so the plasmon can be many eV wide, and another zero could have counted. Its energy hasn't been tested against measurement.", "The remaining notes are on the crystal's structure and ground state.", "A real form can lie above another if it is made at high pressure or temperature. DFT can also misrank two forms, as r²SCAN puts rutile above anatase, and hcp Co above bcc."], "structure": {"cell": {"a": 10.195, "c": 5.073}, "sites": [["Nb", "8g", 0.0166, 0.1418, 0.2356], ["Nb", "8g", 0.0841, 0.5984, 0.0068], ["Nb", "8g", 0.1885, 0.7171, 0.5073], ["P", "8g", 0.0299, 0.2075, 0.7345]], "relaxed_in": "r²SCAN", "starting_structure": "a calculated one from the Materials Project"}, "values": {"unscreened_plasma_energy_of_free_electrons_eV": 1.7, "polarisation_of_plasmon_and_onset": "none, as they are those of the mean ε", "lowest_plasmon_eV": 21.32, "interband_onset_eV": null, "reflectance_percent": {"450 nm": 55, "550 nm": 57, "633 nm": 59, "650 nm": 59}, "permittivity_at_633_nm": {"ε1": 0.27, "ε2": 28}, "interband_ε2": {"0.5 eV": 105, "0.75 eV": 75, "1 eV": 54, "1.25 eV": 42, "1.5 eV": 38, "2 eV": 28, "3 eV": 20, "5 eV": 12}, "colour_CIELAB": {"L*": 81, "a*": 0, "b*": 2, "C*": 2}, "sunlight_absorbed_by_an_opaque_piece_percent": 38, "daylight_through_a_10_nm_film_percent": 17, "width_of_hyperbolic_range_eV": 0.0, "absorption_of_a_small_sphere_in_water_um2_per_um3": {"400 to 700 nm": 11, "700 to 1350 nm": 3.6}, "mean_interband_ε2_from_800_to_2500_nm": 59}, "ground_state": {"method": "r²SCAN", "program": "dft", "energy_above_hull_meV_per_atom": 28, "magnetic_order": "none"}, "notes_on_the_results": {"notes": ["The free electrons' plasma energy is 1.70 eV (1.7 across c and 1.8 along c). The mean ε₁ first rises through zero at 1.87 eV, but with an ε₂ of 29 that is too damped to count as a plasmon. The lowest zero that is sharp, or has little loss, is the plasmon at 21.32 eV.", "The mean ε₂ of the transitions between bands is already over 1 at 0.3 eV, the lowest energy that is looked at, so no onset is given. A clear window, in which it stays under 1 just above the plasmon, is looked for only where the plasmon lies under 5 eV.", "At 633 nm, by axis, ε is 0.77 + 29i across c and −0.72 + 26i along c.", "The absorption of a small sphere of it in water has no strong, clear peak between 0.5 and 5 eV, but rises to 44 μm² per μm³ by 5 eV. The sphere's plasmon needs ε₁ near −3.5 and a small ε₂.", "From 4.17 eV to 4.85 eV, ε₁ is negative for one polarisation and positive for another, and that is the widest of several such stretches. But to count as hyperbolic it has to be larger in size than ε₂ in both, and no such range is 0.05 eV wide. Within that stretch it comes nearest at 4.40 eV, where ε is −2.2 + 12i across c and 1.3 + 12i along c.", "The remaining notes are on the crystal's structure and ground state.", "The crystal lies 28 meV per atom above another structure of this formula, one from the Materials Project in space group P4_2/n."]}, "run_times": {"this_property": ["r²SCAN single point with independent-particle optics (16 atoms, 320 k-points, 139 empty bands): 34 min on 16 vCPUs (AMD EPYC)."]}}